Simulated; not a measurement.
{"material": "amorphous Si₀.₆Ti₀.₄O₁.₂₂N₀.₅₂ on GaN", "family": "amorphous insulators on GaN and silicon carbide", "design": {"channel": "GaN", "host": "Si", "guest": "Ti", "share": 0.4, "nitrogen": 0.3}, "what": "band alignment of amorphous Si₀.₆Ti₀.₄O₁.₂₂N₀.₅₂ on GaN(0001)", "method": "The line-up is the mean of 10 stacks in r²SCAN, and the insulator's edges are the median of 6 vibrating cells in dielectric-dependent PBE0. All were quenched with the learned potential PET-MAD. The channel's edges are HSE06's, with spin–orbit coupling. The code is our DFT code, but for the channel's lattice and spin–orbit shift and the permittivity, which are VASP's. The interfaces are abrupt, with no interlayer. A stack has a gap if r²SCAN gives it over 0.3 eV at its one k-point. The others are averaged in, and the barriers are unsound if they are the majority. The optical permittivity is from r²SCAN in VASP.", "check_against_measurements": {"summary": "Barriers for holes were compared with 18 photoemission values from three groups, mostly of simple oxides on GaN. A change of insulator within one group's values was 0.63 eV off, against 1.03 eV for predicting no change, but among the metal oxides alone it was hardly better than predicting no change. Barriers for electrons failed the same check (1.6 eV off, no better than no change), and oxynitrides, the interface's own dipole and the other properties are unchecked.", "properties": {"barrier for holes": {"bar": "missed, with an error in a change of 0.63 eV, where 0.5 was allowed and predicting no change gives 1.03", "least_change_taken_as_resolved": "0.65 eV"}}, "failed": {"barrier for electrons": "an error in a change of 1.63 eV, against a bar of 0.50 and 1.60 for predicting no change"}}, "known_limit": "Against 12 measured cases on GaN and SiC, ten of this method's conduction edges were within about 0.8 eV, as often high as low. MgO's was about 3 eV too low, and that of an oxide of Al and Ti 1.5 eV too high. So a change in the barrier for electrons between insulators was no better than predicting none.", "caveats": ["By our own rule, a cell is partly crystallised if its cations' strongest Bragg peak is over half a perfect crystal's. Glassy ones have 0.15 to 0.4 of it, and some lie between.", "The hybrid's gaps of these glasses can miss those of real films by about 2 eV either way. Silica's is 9.9 eV against a measured 8.9 (Afanas'ev and Stesmans, 2000), and MgO's barriers on GaN are 2.3 eV for holes and 0.1 for electrons, against a measured 1.2 and 2.8 (Supardan and colleagues, 2019)."], "against_photoemission": "This very pair wasn't compared. In the check's SiO₂ on GaN, the barrier for holes is within 0.1 eV of the median of 2 series of measurements (whose values span 1.2 eV). Nitrogen moves the valence edge, and this design may miss by another amount.", "percent_of_stacks_with_a_gap": 90.0, "channel_gap_ev": 3.154, "values": {"electron_barrier_ev": 1.453, "hole_barrier_ev": 0.053, "insulator_gap_ev": 4.66, "density_g_cm3": 2.702, "optical_permittivity": 3.444}, "standard_errors_of_sampling": {"electron_barrier_ev": 0.132, "hole_barrier_ev": 0.14, "insulator_gap_ev": 0.123, "density_g_cm3": 0.036, "optical_permittivity": 0.061}, "partly_crystallised_but_counted_with_the_rest": {"stacks": "0 of 10", "cells_of_the_glass": "0 of 6"}, "definitions": "The barrier for holes is the channel's valence edge less the insulator's, and that for electrons is the insulator's conduction edge less the channel's. By our own rule, the glass's valence edge passes over one filled level for every 20 anions, which in oxides usually puts it 0.2 to 0.7 eV under the highest, and with nitrogen can put it further. Its conduction edge passes over up to as many empty levels that are spread over fewer than ten atoms.", "run_times": ["r²SCAN and HSE06 on the channel's crystal in our DFT code (4 atoms): 11 s on 16 vCPUs (Intel Xeon).", "melt, quench and vibrations of the glass with PET-MAD, 6 runs (115 atoms): 2,251 to 2,947 s each on 4 vCPUs (AMD EPYC).", "r²SCAN relaxation of the glass in our DFT code, 6 runs (115 atoms): 205 to 795 s each on 16 vCPUs (AMD EPYC, Intel Xeon).", "levels of the glass in our DFT code, once with HSE06 and twice with dielectric-dependent PBE0, 6 runs (115 atoms): 289 to 1,061 s each on 16 vCPUs (AMD EPYC, Intel Xeon).", "melt and quench of the insulator on the channel with PET-MAD, 10 runs (299 atoms): 1,010 to 1,672 s each on 16 vCPUs (AMD EPYC, Intel Xeon).", "r²SCAN relaxation of the stack in our DFT code, 10 runs (389 atoms): 369 to 965 s each on 16 vCPUs (AMD EPYC, Intel Xeon)."]}